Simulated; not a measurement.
{"formula": "In3Se2", "space_group": "Fdd2", "property": "orbital make-up of the electronic states", "method": {"name": "r²SCAN+rVV10, with Löwdin's projections of the states", "program": "our DFT code", "known_error": "In our tests on 61 crystals, our DFT code and VASP agreed within 0.05 eV on a centre and 1 point on a share nine times in ten, but another choice of orbitals often changes a share by 10 to 60% of itself, and typically moves a centre by 0.1 eV, or by 0.3 for an early metal's d and 0.7 for a metal's p."}, "notes": ["Our DFT code projects the states on free atoms' orbitals, made orthogonal by Löwdin's method, and our own script averages over energy, so counts and shares are approximate.", "A shell's centre is the mean energy of the middle 80% of its filled states, over all its element's atoms, and its marks are the means around their 10% and 90% points. Its count includes its share of the bonds, so a formally empty shell has one too.", "Energies are from the Fermi level, and states are counted down to −17 eV. A shell may have gaps between its marks, so its centre is a mean and needn't be a level. Weight in a distant band can pull a mark far out, and the centre too.", "Densities of states are of both spins, and are converged to about 5%, except beside narrow peaks and in dips. Those at the Fermi level are averaged over about 0.1 eV, so beside a steep edge they take in its tail.", "The rest of the states lies in shells that aren't named, such as most elements' outer s, or in no orbital, as between the atoms.", "These states are calculated without spin–orbit coupling, which would split In 5p and Se 4p."], "caution": "The crystal's structure or ground state is in some doubt; see the notes after the results.", "structure": {"cell": {"a": 12.153, "b": 13.125, "c": 6.391}, "sites": [["In", "8a", 0, 0, 0], ["In", "16b", 0.0522, 0.1451, 0.4595], ["Se", "16b", 0.1034, 0.1922, 0.8751]], "relaxed_in": "r²SCAN+rVV10", "starting_structure": "a calculated one from the Alexandria database"}, "values": {"filled_shells": {"In 5s": {"electrons_per_atom": 1.4, "centre_eV": -4.51, "lower_mark_eV": -7.7, "upper_mark_eV": -0.8}, "In 5p": {"electrons_per_atom": 1.5, "centre_eV": null, "lower_mark_eV": null, "upper_mark_eV": -1.0}, "Se 4p": {"electrons_per_atom": 4.5, "centre_eV": -3.17, "lower_mark_eV": -6.2, "upper_mark_eV": -1.1}}, "states_at_the_fermi_level_per_eV_per_atom": 0.15, "mean_states_per_eV_per_atom_in_ranges_from_the_fermi_level": {"−1.5 to 0 eV": 0.41, "−0.3 to 0 eV": 0.18, "0 to 0.3 eV": 0.16, "0 to 1.5 eV": 0.27}, "shares_at_the_fermi_level_percent": {"In 5s": 39, "Se 4p": 29, "In 5p": 28, "the rest": 4}, "states_at_the_fermi_level_per_eV_per_atom_of_its_element": {"In 5s": 0.1, "In 5p": 0.07, "Se 4p": 0.11}}, "ground_state": {"method": "r²SCAN+rVV10", "program": "our DFT code", "energy_above_hull_meV_per_atom": 99, "magnetic_order": "none"}, "notes_on_the_results": {"notes": ["Part of In 5p lies far down, among the s bands, which pull its lower mark down to −13.1 eV, and can pull its centre too, which comes out at −4.54 eV, so neither is given as a value.", "Within 1.5 eV of the Fermi level the density of states, per eV and atom and averaged over about 0.1 eV, is highest (0.64) at −1.40 eV. Within 1.5 eV of the Fermi level it is lowest (0.15) at +0.85 eV.", "The remaining notes are on the crystal's structure and ground state.", "Another structure of this formula, one from Alexandria in space group R-3m, lies 57 meV per atom below the crystal."]}, "run_times": {"this_property": ["Our DFT code, r²SCAN+rVV10 single point with density of states (10 atoms, 7×7×7 k-mesh, 13×13×13 k-mesh for the density of states): 73 s on 16 vCPUs (AMD EPYC)."]}}